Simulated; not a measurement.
{"material": "amorphous Zr₇₀B₃₀", "nominal_atomic_percent": {"B": 30.0, "Zr": 70.0}, "how_its_cells_were_made": "The learned potential PET-MAD-S 1.6 cooled 6 melts of about 100 atoms (starting temperature 3700 to 3900 K) at 100 to 110 K/ps, with its pressure corrected to DFT's, to 45% of their starting temperature, and then to 300 K in a few ps. VASP, in r²SCAN at one k-point, without spin, then relaxed each glass's atoms and volume at 0 K. So fast a quench leaves more disorder than a real glass has, and the composition may really crystallise or unmix.", "cells": 6, "density": {"method": "The volume that VASP's r²SCAN gave after the learned potential's quench.", "known_error": "Against 31 measured amorphous metals it was 3% high on average, and its root-mean-square error in a change was 9%.", "g_per_cm3": 6.18}, "resistivity": {"method": "Calculated by the Kubo–Greenwood formula, in r²SCAN without spin, by our plane-wave PAW DFT code, at 500 eV on a shifted 3×3×3 mesh. The formula's delta function is broadened to a half-width of 0.1 eV at 1/e of its height. The cells' conductivities are averaged over the axes and then over the cells. The structure is VASP's relaxed one, with no thermal motion, so the temperature enters only by the Fermi function. Spin–orbit coupling, localisation beyond the cell, and a real sample's impurities, voids and surfaces are left out.", "known_error": "It narrowly missed our bar on 93 measured amorphous metals with under 40% of Mn, Fe and Co. It was about 10% low on average, and the root-mean-square error of the logarithm was 26% (32% among films), against 53% for one constant. By a split made afterwards, the 71 that are based on transition metals give 21% against 28%, with 83% of clearly different pairs in the right order, where our bar is 85%. All ten that measure over 300 µΩ cm came out at 0.4 to 0.7 of that. Only one of the 93 held nitrogen, and none was a boride or phosphide of an early transition metal.", "numerical_tests": "In tests on other cells, a 4×4×4 mesh moved seven resistivities by −2 to +7%. In PBEsol, 200 atoms moved three glasses' by about 1%, and raised a better conductor's by 19%. Our own sum on VASP's matrix elements agreed within 3% in three cells, in r²SCAN and PBEsol.", "cautions": ["Some of these results are doubtful; see the notes after them."], "at_300_k_microohm_cm": 186.0, "its_standard_error_over_the_cells": 3.0, "by_cell_microohm_cm": {"1": 187.0, "2": 191.0, "3": 182.0, "4": 176.0, "5": 189.0, "6": 192.0}, "at_other_broadenings_microohm_cm": {"0.05 eV": 194.0, "0.2 eV": 181.0, "0.4 eV": 174.0}, "notes_on_the_results": {"cautions": ["In cells 1 and 6, the program found no broadening at which the conductivity is level at 300 K.", "Among the checked alloys that were calculated at 100 to 200 µΩ cm, one constant did as well as this method (22%), so a small difference from another such alloy may not be real."]}}, "thermal_conductivity": {"method": "The electrons' part is from the same Kubo–Greenwood sums, in r²SCAN without spin, by our plane-wave PAW DFT code. The vibrations' part is by the harmonic theory of Allen and Feldman, in r²SCAN without spin, by our plane-wave PAW DFT code. That relaxed the atoms of cells 1 and 2 again, and found the force constants by perturbation theory, at 500 eV and Γ with the levels smeared by 0.2 eV. They were interpolated to 4×4×4 wavevectors, and the theory's delta function was given a standard deviation of 0.57 meV. The structure is frozen at every temperature. Anharmonicity and the long free paths of sound waves are left out.", "known_error": "It failed our check on 17 totals from laboratories, with a root-mean-square error of the logarithm of 44%, against 42% for a guess from one resistivity for all. Without one paper's three Fe–Sn films, whose values are indirect, those are 27 and 39%. By a split made afterwards, the seven non-magnetic ones, all bulk glasses of Zr or Pd, give 9 and 15%, but are too few to judge by. The electrons' part has the resistivity's error. In five non-magnetic glasses the vibrations' part was 0.4 to 0.8 of what the measured total leaves after the Wiedemann–Franz law. Only room temperature was compared.", "cautions": ["Some of these results are doubtful; see the notes after them."], "total_at_300_k_w_per_m_k": 4.55, "electrons_part_at_300_k_w_per_m_k": 3.98, "their_lorenz_number_v2_per_k2": 2.47e-08, "vibrations_part_at_300_k_w_per_m_k": 0.57, "total_by_temperature_w_per_m_k": {"100 K": 1.77, "150 K": 2.49, "200 K": 3.19, "250 K": 3.87, "300 K": 4.55, "400 K": 5.91, "500 K": 7.28, "600 K": 8.67}, "notes_on_the_results": {"cautions": ["In cell 2, some interpolated modes away from Γ are imaginary, and are left out."]}}, "thermopower": {"method": "The same Kubo–Greenwood sums, in r²SCAN without spin, by our plane-wave PAW DFT code.", "known_error": "It isn't converged in the mesh or the broadening, and halving or doubling that flipped its sign in about a third of 270 alloys. In three papers' nine glasses, eight of them based on Ca or Ga, its sign was right, and its root-mean-square error was 4 µV/K, against 6 for guessing zero. It didn't follow their changes with composition.", "at_300_k_microvolt_per_k": 2.2, "its_standard_error_over_the_cells": 0.7, "at_other_broadenings_microvolt_per_k": {"0.05 eV": 2.0, "0.2 eV": 1.6}}, "density_of_states": {"method": "Our sums over the same levels, in r²SCAN without spin, by our plane-wave PAW DFT code, each broadened by exp(−x²/s²) with s = 0.15 eV, and counting both spins.", "known_error": "It wasn't checked against measurements. A measured Sommerfeld coefficient is larger than the bare one, by the electrons' coupling to vibrations and spins.", "at_the_fermi_level_per_ev_and_atom": 0.77, "bare_sommerfeld_coefficient_mj_per_k2_and_mole_of_atoms": 1.8, "by_depth_below_the_fermi_level_per_ev_and_atom": {"0.5 eV": 0.91, "1 eV": 0.97, "1.5 eV": 0.94, "2 eV": 0.84, "2.5 eV": 0.67, "3 eV": 0.53, "3.5 eV": 0.44, "4 eV": 0.33, "4.5 eV": 0.17, "5 eV": 0.12, "5.5 eV": 0.18, "6 eV": 0.02, "6.5 eV": 0.1, "7 eV": 0.23, "7.5 eV": 0.09, "8 eV": 0.02}}, "thermodynamics": {"method": "Our harmonic sums over the modes of cells 1 and 2, in r²SCAN without spin, by our plane-wave PAW DFT code, at constant volume and with no part for electrons or spins.", "known_error": "They weren't checked against measurements. They leave out anharmonicity, expansion, the glass transition and the configurational entropy.", "heat_capacity_j_per_g_k": {"100 K": 0.194, "150 K": 0.249, "200 K": 0.283, "250 K": 0.306, "300 K": 0.321, "400 K": 0.34, "500 K": 0.35, "600 K": 0.356}, "vibrational_entropy_at_300_k_j_per_k_and_mole_of_atoms": 29.3, "zero_point_energy_mev_per_atom": 45.5}, "run_times": ["r²SCAN ground state and Kubo–Greenwood sums in our DFT code, 6 runs (100 atoms): 193 to 240 s each on 16 vCPUs (AMD EPYC).", "r²SCAN relaxation, perturbation theory and Allen–Feldman sums in our DFT code, 2 runs (100 atoms): 586 to 636 s each on 16 vCPUs (AMD EPYC)."]}